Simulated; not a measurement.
{"formula": "RbSrTiCl6", "space_group": "Cc", "property": "band gap", "method": {"name": "HSE06, without phonons or spin–orbit coupling", "program": "dft", "known_error": "In our tests on 44 magnetic insulators of 3d metals, HSE06 missed the measured gap, mostly an edge of absorption, by 0.7 eV on average, and was usually too wide."}, "notes": ["The least direct gap is taken within one spin.", "Excitations within a partly filled d shell can absorb light far below this gap.", "Coordinates of k are in the reciprocal axes of the conventional cell.", "The remaining notes are on the crystal's structure and ground state.", "r²SCAN+U+rVV10 can choose the wrong magnetic order, or give one to a crystal that really has none.", "A U can give moments to a compound with one d electron that really has none, as it does the metal SrVO₃, and VO₂, whose ions really pair.", "With a U, an order of the d orbitals can distort a crystal far more than it really does."], "caution": "The crystal's structure or ground state is in some doubt; see the notes after the results.", "structure": {"cell": {"a": 6.851, "b": 12.105, "c": 11.419, "beta": 90.44}, "sites": [["Rb", "4a", 0, 0.0006, 0], ["Sr", "4a", 0.0026, 0.3342, 0.2918], ["Ti", "4a", 0.0034, 0.3328, 0.854], ["Cl", "4a", 0.0781, 0.1652, 0.7409], ["Cl", "4a", 0.2032, 0.4535, 0.7362], ["Cl", "4a", 0.209, 0.126, 0.239], ["Cl", "4a", 0.2704, 0.2753, 0.9788], ["Cl", "4a", 0.2842, 0.2686, 0.4811], ["Cl", "4a", 0.4573, 0.0034, 0.4766]], "relaxed_in": "r²SCAN+U+rVV10 (U = 1.4 eV on Ti)", "starting_structure": "a calculated one from the Alexandria database"}, "values": {"band_gap_eV": 2.72, "gap_type": "indirect, but nearly direct", "valence_top_at": "zone-boundary point k = (0, 1, 0)", "conduction_bottom_at": "zone-boundary point k = (0, 1, 0.5)", "least_direct_gap_eV": 2.73, "least_direct_gap_at": "zone-boundary point k = (0, 1, 0)", "sizes_of_the_largest_moments_within_atomic_spheres_μB": {"Ti": 0.82}}, "ground_state": {"method": "r²SCAN+U+rVV10", "program": "dft", "energy_above_hull_meV_per_atom": 43, "band_gap_eV": 1.74, "magnetic_order": "ferromagnetic", "kind_of_order_is_decided_in_this_method": false}, "notes_on_the_results": {"notes": ["At their nearest, the two edges' k-points lie 0.28 Å⁻¹ apart.", "Both edges belong to the majority spin.", "The remaining notes are on the crystal's structure and ground state.", "The crystal's relaxation moved far from the starting structure.", "The crystal's relaxation began in space group P-31c with 18 atoms in the primitive cell, and didn't keep that symmetry.", "The magnetic order is undecided, since the lowest states are too close to rank with confidence."]}, "run_times": {"this_property": ["HSE06 single point with band energies (18 atoms, 18 k-points, bands at 4 k-points, spin-polarised): 91 s on 16 vCPUs (Intel Xeon)."]}}